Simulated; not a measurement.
{"formula": "Sc2AuN", "space_group": "Cmcm", "property": "relaxed structure and formation energy", "method": {"name": "r²SCAN", "program": "our DFT code", "known_error": "On compounds other than oxides and halides in our tests, it missed measured formation enthalpies by 0.06 eV per atom and volumes by 1.6% on average. Its competing phases and elements may have used any of our builds. Put on one zero, their energies agreed within 0.13 meV per atom in nine of ten, but about one magnetic run in fifty ended in another state."}, "notes": ["A learned potential took the relaxation's first steps, and DFT finished it. No distortion of lower symmetry was looked for, except any that an order of spins or orbitals brings, so the crystal may be unstable against one.", "The values with spin–orbit coupling rest on a further run, with no atom moved and the spins started along c. All the others leave it out. In our tests on six compounds, our DFT code and VASP differed by 0.01 eV per atom on average in the coupling's effect on the formation energy.", "The hull is built from a list of measured and predicted phases of these elements, in the same method. Most of those were relaxed by a learned potential and then loosely by DFT, which in a few left the potential's cell as it was.", "In our tests the cohesive energies of 22 transition metals missed by 0.4 eV per atom on average, and a compound carries its elements' errors in proportion.", "The states at the Fermi level are averaged over about 0.1 eV.", "A label such as Sc1 counts that element's sites, in the structure's order.", "The formation energy is relative to hcp Sc (ferromagnetic in r²SCAN, unlike the real metal; the moments lower that metal by about 40 meV per Sc atom), fcc Au and N₂ molecules.", "Our list of phases has no other structure of this formula, so none was compared."], "caution": "Some of these results are doubtful; see the notes after them.", "values": {"formation_energy_eV_per_atom": -1.398, "energy_above_hull_meV_per_atom": 122, "cohesive_energy_eV_per_atom": 5.46, "band_gap_eV": 0.0, "states_at_fermi_level_per_eV_per_atom": 0.62, "unenhanced_sommerfeld_coefficient_mJ_per_K2_per_mol_of_atoms": 1.47, "density_g_per_cm3": 8.06, "volume_Å3_per_atom": 15.5, "magnetic_order": "ferromagnetic", "kind_of_order_is_decided_in_this_method": false, "net_moment_μB_per_formula_unit": 0.28, "formation_energy_with_spin_orbit_eV_per_atom": -1.416, "band_gap_with_spin_orbit_eV": 0.0, "states_at_fermi_level_with_spin_orbit_per_eV_per_atom": 0.54, "dimensions_of_bonding": 3, "is_polar": false, "nearest_neighbours_Å": {"Sc–N": 2.16, "Au–Au": 2.79}, "neighbours": {"Sc1": "2 N at 2.31 Å (87° apart), 6 Au (4 at 2.95 and 2 at 3.03 Å) and 7 Sc (1 at 3.14, 2 at 3.18 and 4 at 3.34 Å)", "Sc2": "4 N (2 at 2.16 and 2 at 2.29 Å), 1 Au at 2.82 Å and 11 Sc at 3.07 to 3.34 Å", "Au": "4 Au (2 at 2.79 and 2 at 3.18 Å) and 7 Sc (1 at 2.82, 4 at 2.95 and 2 at 3.03 Å)", "N": "6 Sc (2 at 2.16, 2 at 2.29 and 2 at 2.31 Å) [NSc₆ octahedron, angles 87 to 95°]"}, "lowest_mixture_of_other_formulas": [{"formula": "ScN", "space_group": "Fm-3m", "share_of_atoms": 0.5, "formation_energy_eV_per_atom": -2.18, "structure_is_from": "the Materials Project"}, {"formula": "ScAu", "space_group": "Cmcm", "share_of_atoms": 0.5, "formation_energy_eV_per_atom": -0.86, "structure_is_by_analogy": true}], "energy_above_that_mixture_meV_per_atom": 122}, "structure": {"cell": {"a": 3.181, "b": 17.088, "c": 4.561}, "sites": [["Sc", "4c", 0, 0.1039, 0.25], ["Sc", "4c", 0, 0.2879, 0.25], ["Au", "4c", 0, 0.4531, 0.25], ["N", "4c", 0, 0.7022, 0.25]], "relaxed_in": "r²SCAN", "before_relaxation": {"source": "a calculated one from the Alexandria database", "space_group": "Cmcm", "cell": {"a": 3.181, "b": 17.273, "c": 4.592}, "sites": [["Sc", "4c", 0, 0.1053, 0.25], ["Sc", "4c", 0, 0.2874, 0.25], ["Au", "4c", 0, 0.4523, 0.25], ["N", "4c", 0, 0.7014, 0.25]]}}, "notes_on_the_results": {"notes": ["Through its 2 N, Sc1 shares an edge with 1 Sc, and corners with 8 Sc (Sc–N–Sc 87 to 176°). Through its 4 N, Sc2 shares edges with 5 Sc, and corners with 10 Sc (Sc–N–Sc 93 to 176°). That count leaves out Au.", "The ScAu in the mixture lies 5 meV per atom below a measured form, which is in space group Pm-3m (COD 1510291).", "The magnetic order is undecided, since the lowest states are too close to rank with confidence. DFT often gives a metal weak moments that the real one lacks, so this one's may not be real."]}, "run_times": {"relaxation_and_ground_state": ["The learned potential PET-MAD, first guess at the structure, which DFT may not use (8 atoms): 10 s on 4 vCPUs (AMD EPYC).", "Our DFT code, r²SCAN single point, 9 runs (8 atoms): from 6 s (336 k-points, light settings) to 72 s (336 k-points, spin-polarised, light settings) on 4 vCPUs, summing to 3.6 min.", "Our DFT code, r²SCAN single point, 4 runs (spin-polarised): from 11 s to 30 s (both of those: 16 atoms, 168 k-points, light settings) on 16 vCPUs (AMD EPYC), summing to 70 s.", "Our DFT code, r²SCAN relaxation, 3 runs (8 atoms): from 8 s (336 k-points, 7 steps) to 20 s (336 k-points, spin-polarised, 7 steps) on 16 vCPUs (AMD EPYC), summing to 40 s.", "Our DFT code, r²SCAN single point with band energies (8 atoms, 972 k-points, bands at 319 k-points, spin-polarised): 17 s on 16 vCPUs (AMD EPYC).", "Our DFT code, r²SCAN single point with density of states (8 atoms, 189 k-points, 1,512-point k-mesh for the density of states, spin-polarised): 6 s on 16 vCPUs (AMD EPYC).", "Our DFT code, r²SCAN+SOC single point with density of states (8 atoms, 189 k-points, 1,512-point k-mesh for the density of states): 36 s on 16 vCPUs (AMD EPYC).", "Together these used 60 vCPU-minutes."]}}